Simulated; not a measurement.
{"series": "Ta adatoms on TiN(111), with different endings", "what_changes": "the surface's ending", "about": "These values are gathered from the members' own records, and the series may have further members that aren't given here. A pair of members is compared in the methods that have both. The methods disagree on it if two put it in opposite orders, each by more than any stated margin, and it's otherwise too close to tell if one is within that margin. Signs are counted likewise. A percentage is null where the mean size is within the margin. Agreement between methods doesn't show that they're right.", "quantities": [{"quantity": "adsorption energy, in eV", "methods_and_checks": ["Plane-wave PAW in the DFT code. Sites and paths were searched on a learned potential that was corrected to each member's first method, and were converged in every semilocal one, while any hybrid's values are single points. An adsorption energy is from the clean slab and the free atom, and is negative where the atom binds. Against 26 measured adsorption energies of metal atoms, nearly all on metals, r²SCAN+rVV10's median error is 26% (0.53 eV; always guessing the measured median gives 15%), and it binds too strongly in 21. That misses our mark of 10%."], "members": [{"member": "TiN(111), with a full layer of F in the places of the next N", "note": "Its own record lists a doubt, and the adatom is only metastable on the surface.", "rev-vdW-DF2": -0.505, "RPBE": -0.198}, {"member": "TiN(111), with a full layer of NH in the places of the next N", "note": "Its own record lists a doubt, and the adatom is only metastable on the surface. A rearranged structure has an adsorption energy of -8.35 eV in r²SCAN+rVV10. Its lowest site has opened a bond of the surface's caps.", "r²SCAN+rVV10": -7.537, "rev-vdW-DF2": -7.802, "RPBE": -6.937}, {"member": "TiN(111), with a full layer of O in the places of the next N", "r²SCAN+rVV10": -5.827, "rev-vdW-DF2": -6.24, "RPBE": -5.28}, {"member": "bare TiN(111), ending in Ti", "note": "Its own record lists a doubt.", "rev-vdW-DF2": -6.199, "r²SCAN+rVV10": -6.215, "RPBE": -5.53}], "agreement": {"margin": 0.02, "all methods": {"on_each_member's_sign": {"agree": 4, "disagree": 0}, "on_each_pair's_order": {"agree": 5, "disagree": 1}}, "RPBE against rev-vdW-DF2": {"on_each_member's_sign": {"agree": 4, "disagree": 0}, "on_each_pair's_order": {"agree": 5, "disagree": 1}, "mean_difference": 0.7, "mean_absolute_difference_as_percent_of_the_mean_size": 13.5, "mean_absolute_difference_in_changes_between_members_as_percent_of_their_mean_size": 9.8}, "r²SCAN+rVV10 against rev-vdW-DF2": {"on_each_member's_sign": {"agree": 3, "disagree": 0}, "on_each_pair's_order": {"agree": 2, "disagree": 1}, "mean_difference": 0.221, "mean_absolute_difference_as_percent_of_the_mean_size": 3.4, "mean_absolute_difference_in_changes_between_members_as_percent_of_their_mean_size": 26.8}}}, {"quantity": "barrier for hopping, in the easiest direction, in eV", "methods_and_checks": ["Plane-wave PAW in the DFT code. Sites and paths were searched on a learned potential that was corrected to each member's first method, and were converged in every semilocal one, while any hybrid's values are single points. A barrier for hopping is the highest saddle on the lowest route that was found from the adatom's lowest site to a copy of it, less that site's energy. On flat faces, mostly of metals, r²SCAN+rVV10's barriers have a median error of 26% against 87 measurements, which misses our mark of 20%. Only 9 of them weren't on metals."], "members": [{"member": "TiN(111), with a full layer of O in the places of the next N", "r²SCAN+rVV10": 1.244, "rev-vdW-DF2": 1.211, "RPBE": 1.022}, {"member": "bare TiN(111), ending in Ti", "note": "Its own record lists a doubt.", "rev-vdW-DF2": 0.217, "r²SCAN+rVV10": 0.258, "RPBE": 0.211}], "agreement": {"margin": 0.02, "all methods": {"on_each_member's_sign": {"agree": 2, "disagree": 0}, "on_each_pair's_order": {"agree": 1, "disagree": 0}}, "rev-vdW-DF2 against r²SCAN+rVV10": {"on_each_member's_sign": {"agree": 2, "disagree": 0}, "on_each_pair's_order": {"agree": 1, "disagree": 0}, "mean_difference": -0.037, "mean_absolute_difference_as_percent_of_the_mean_size": 4.9, "mean_absolute_difference_in_changes_between_members_as_percent_of_their_mean_size": 0.8}, "RPBE against r²SCAN+rVV10": {"on_each_member's_sign": {"agree": 2, "disagree": 0}, "on_each_pair's_order": {"agree": 1, "disagree": 0}, "mean_difference": -0.135, "mean_absolute_difference_as_percent_of_the_mean_size": 17.9, "mean_absolute_difference_in_changes_between_members_as_percent_of_their_mean_size": 17.7}}}]}